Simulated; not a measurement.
{"formula": "Sc3GaO6", "space_group": "R-3", "property": "point defect", "of": {"defect": "Ga on Sc's site"}, "method": {"name": "HSE06 supercell at one k-point, with the atoms held where r²SCAN left them after a search in PBEsol, and corrected for its size", "program": "VASP 6.6.1, with our DFT code for the band gap and the permittivities, and pydefect 0.10.1 for the correction", "known_error": "This sort of defect wasn't checked systematically, but donors' levels deeper than 0.1 eV were 0.3 eV from measured ones on average, and anion vacancies' 0.5 eV; it binds localised holes less deeply than our study in r²SCAN, by up to 2 eV in the widest gaps."}, "notes": ["Charges from +2 to −2 were calculated, in a supercell of 80 atoms whose images lie 10.2 Å apart. There, at one mean-value k-point, away from Γ, VASP relaxed 16 defect structures with PBEsol, and then, with r²SCAN, the best at each charge that the defect held. A relaxation stops, often at its first step in the second functional, once it is predicted to gain under 4 meV more in the first or 8 meV in the second, and that gain is counted. One that runs out of steps may have up to 50 meV left. The size correction (after Kumagai and Oba) uses a static permittivity of 12.9 to 14.4 by axis.", "An electron that might trap itself beside it wasn't sought. This Ga has no valence electron left to give once the defect's charge is 0, so at +2 the further holes are on the host's atoms, some of which may have formed a new bond. Only the nearest neighbours are listed, so longer bonds may be left out.", "The remaining notes are on the crystal's structure and ground state.", "The gap in r²SCAN is typically 20 to 30% too narrow, by our tests."], "caution": "Some of these results are doubtful; see the notes after them.", "structure": {"cell": {"a": 8.773, "c": 10.228}, "sites": [["Sc", "18f", 0.0421, 0.2673, 0.2057], ["Ga", "3a", 0, 0, 0], ["Ga", "3b", 0, 0, 0.5], ["O", "18f", 0.0253, 0.2077, 0.4006], ["O", "18f", 0.0272, 0.1867, 0.8791]], "relaxed_in": "r²SCAN", "starting_structure": "a calculated one from the Alexandria database"}, "values": {"host_band_gap_eV": 6.26, "stable_charges": null, "transition_levels": [{"charges": "+2/0", "above_valence_band_eV": 0.88, "below_conduction_band_eV": 5.38}, {"charges": "0/-2", "above_valence_band_eV": null, "below_conduction_band_eV": null}]}, "ground_state": {"method": "r²SCAN", "program": "our DFT code", "energy_above_hull_meV_per_atom": 11, "magnetic_order": "none"}, "notes_on_the_results": {"notes": ["VASP then ran HSE06 on five of the defect's structures and on the perfect cell, with the atoms held. Those are the states that were stable in r²SCAN or might become so, and the hybrid hasn't tested any other charge. The valence-band top is the perfect cell's highest level, moved by r²SCAN's step from its k-point to the true top, and the gap of 6.3 eV is HSE06's by our DFT code.", "The study in r²SCAN has these doubts. At a charge of −2, but for the move of the conduction-band bottom to HSE06's, electrons are bound hardly more deeply than in the perfect crystal, if at all, and may lie on the host. So that charge isn't counted. By this method a hole also traps itself in the perfect crystal, by 0.46 eV, so no more than the rest of its depth binds it to the defect. Whether a charge more negative than 0 is stable isn't known, since that turns on an energy that this method can't give. The hybrid ran only on its structures, so a level beside a charge of −2 isn't settled here either.", "As the Fermi level rises through the gap, the defect's charge seems to go from +2 to 0, then −2. (+2/0) lies 0.88 eV above the valence-band top and 5.38 eV below the conduction-band bottom. It takes more than one electron at once (negative U), and there the charge +1 lies 0.24 eV higher. (0/−2) isn't settled, and came out 5.59 eV above the valence-band top and 0.67 eV below the conduction-band bottom. It takes more than one electron at once (negative U), and there the charge −1 lies 0.37 eV higher.", "Counting from the valence-band top, the study from r²SCAN's energies, in the same gap, has (+2/+1) unsettled at 0.51 eV; (+1/0) at 0.89 eV; (0/−2) at 5.52 eV. That study's energy at a charge of +1 isn't plain r²SCAN's, whose self-interaction tends to spread a carrier. The trapped hole's energy is taken from its orbital, as calculated in the same structure without that carrier. Not all of that study's levels are settled.", "At a charge of 0, it has 6 O at 1.96 to 2.13 Å, where Sc had 6 O at 2.05 to 2.18 Å. At a charge of −2, it has 6 O at 2.16 to 2.63 Å, where Sc had 6 O at 2.05 to 2.18 Å. At a charge of +2, it has 5 O at 1.89 to 1.99 Å, where Sc had 6 O at 2.05 to 2.18 Å (of which 1 O is now 2.59 Å away), and lies 0.5 Å off the site, and one O atom has moved 1.2 Å off its site.", "At a charge of +2, HSE06 leaves a force of 1.1 eV/Å, net of any in the perfect cell, on an atom, so that state might gain up to some tenths of an eV by relaxing. With self-interaction taken out, the study in r²SCAN traps a hole 0.89 eV from the valence-band top, at a charge of +1. Methods can differ by half an eV or more on such a carrier, even on one structure.", "In the study in r²SCAN, but for the move of the valence-band top to HSE06's, the last hole at a charge of +2 is bound hardly more deeply, if at all, than one that traps itself in the perfect crystal, which gains 0.46 eV with its self-interaction avoided. So it may belong or pass to the host, and that charge may not be stable. HSE06 often makes so wide a gap too narrow, by a few tenths of an eV or, in the widest, by over 2 eV, so levels may lie further from one edge or both than is given, and one just inside the true gap may be missed.", "The remaining notes are on the crystal's structure and ground state.", "Learned potentials relaxed some other structures of this formula and put them higher, and DFT didn't calculate them, so one may still be lower."]}, "run_times": {"this_property": ["Our DFT code, r²SCAN single point (20 atoms, 54 k-points): 9 s on 4 vCPUs (Intel Xeon Platinum 8259CL).", "Our DFT code, HSE06 single point with band energies (20 atoms, 3×3×3 k-mesh, bands at 4 k-points): 95 s on 16 vCPUs (Intel Xeon).", "Our DFT code, r²SCAN single point with band energies (20 atoms, 81 k-points, bands at 4 k-points): 8 s on 4 vCPUs (Intel Xeon 6975P-C).", "Our DFT code, r²SCAN DFPT Γ-point phonons, permittivity and Born charges with their ground state (20 atoms, 54 k-points, further k-points of its own for the field's response): 75 s on 4 vCPUs (AMD EPYC 9R45).", "pydefect, finite-size charge corrections, 28 runs: 2 to 6 s each on 4 vCPUs, summing to 71 s.", "Its runs, timed or not, include those on the perfect crystal, and the semilocal search for the defect's structures."]}}